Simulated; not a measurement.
{"material": "amorphous SiO₂/largely crystalline HfO₂ with an oxide layer of 75% Ag and 25% B", "family": "dipole layers between amorphous silica and largely crystalline hafnia", "design": {"dopant": "B", "codopant": "Ag", "share": 75}, "added_cations_1e14_per_cm2": {"Ag": 5.44, "B": 1.81}, "method": "Learned potentials made this structure. NEP89 quenched the two films, and PET-MAD relaxed them, and then, with every mass set to 25 u, melted the middle of the stack at 5000 K, held it at 3200 K for 4.5 ps, cooled it to 1400 K in 9 ps and then to 100 K, and relaxed it. r²SCAN at 500 eV (PAW, Γ point, dipole correction) then relaxed it for up to 12 steps, towards 0.12 eV/Å. Atoms tagged 0 stayed where the potentials put them, and those tagged 2 moved as one body. The undoped stacks' and crystalline oxides' values were calculated beforehand in the DFT code, with the same PAW files. A threshold shift is the vacuum step of a blank, which is the same stack with a layer of HfO₂, less this stack's.", "check_against_measurements": "This method missed its check: for six elements, differences between mean shifts were 0.32 V off, where 0.25 was allowed and predicting no change gives 0.44. That supports a large change's direction, and not its size. The other quantities are unchecked. No measured shift was compared for Ag. No measured shift was compared for B.", "limits": "There is no silicon channel, gate metal or fixed charge, and the layer was put at the interface by hand. The potentials have no explicit long-range electrostatics. PET-MAD's energies favour large dipoles more than r²SCAN's do, so it probably exaggerates differences between layers. The slab's free faces can set its gap. The melt's height is fixed by an assumed volume for each oxide, which the added thickness mostly repeats.", "note": "This is one small glass. Its step scatters from glass to glass by 0.6 to 1.2 V, depending on the layer, so only the mean of many is a prediction. A state's shares are as the DFT code divides it among the atoms, and another division would give other shares.", "zero_of_the_shifts": "The blank only adds HfO₂ to HfO₂, which should shift nothing, yet its vacuum step lies 0.26 ± 0.05 V from that of the stack with no layer, for an unknown cause. So the zero of these shifts is unsure by about that much, and those from the blank were mostly more negative than the measured ones.", "threshold_shift_of_all_cells_V": {"mean": -0.777, "standard_error": 0.094, "cells": 124, "mean_from_the_stack_with_no_layer": -0.51}, "r2SCAN": {"vacuum_step_hafnia_less_silica_eV": -1.692, "slab_gap_eV": 2.29, "highest_filled_state_shares": {"O": 0.36, "Si": 0.02, "Hf": 0.0, "Ag": 0.62, "B": 0.0}, "lowest_empty_state_shares": {"O": 0.47, "Si": 0.0, "Hf": 0.49, "Ag": 0.04, "B": 0.0}, "threshold_shift_V": 0.047, "largest_force_left_eV_per_angstrom": 0.079, "dopants": {"Ag": {"effective_coordination_number": 3.08, "oxygen_bond_angstrom": 2.26, "share_of_its_oxygens_on_Si": 0.67, "share_of_its_oxygens_on_Hf": 0.44}, "B": {"effective_coordination_number": 2.93, "oxygen_bond_angstrom": 1.36, "share_of_its_oxygens_on_Si": 0.17, "share_of_its_oxygens_on_Hf": 1.0}}, "Si_O_Si_bridges": 45, "oxygens_on_one_Si": 7, "O_O_bonds": 0}, "structure_from_the_learned_potentials": {"cell_angstrom": [10.5, 10.5, 29.0], "elements": "O O O O O O Si Si Si O O O Si O Si Si Si Si O O O O O Si O O O Si O O Si O O O Si O O O Si O O Si O O O O O Si Si O Si O O O O O Si O O Si O Si O Si Si Si O O Si O O O O Hf Hf O Hf Hf O O Hf O O O Hf O O O O O O O Hf O Hf O O O O O Hf Hf O O O Hf Hf Hf O Hf O Hf O O O Hf O Hf O O O O O Hf O O O O O Hf O O Hf O Hf O O O Hf O O Hf Hf O Ag O Ag B O Ag Ag B Ag O O Ag O O", "tags": "11001100000011010001100001110101101101101100000100001011100001010101011112222112122221212122212121222122211211112112121221211112221211111111221211111111111111", "positions_angstrom": [[10.417, 5.618, 12.82], [3.547, 4.836, 11.017], [2.245, 6.961, 6.283], [9.739, 0.756, 5.497], [9.81, 1.495, 9.914], [7.842, 10.148, 9.688], [4.377, 3.445, 7.065], [8.325, 4.834, 6.845], [2.793, 5.748, 7.212], [3.972, 4.904, 6.432], [1.731, 2.239, 9.135], [9.006, 8.667, 5.824], [5.394, 10.14, 12.588], [4.908, 8.651, 12.947], [6.05, 4.673, 9.073], [8.07, 0.817, 12.867], [5.438, 9.182, 6.901], [8.047, 7.608, 6.622], [8.058, 1.578, 7.268], [5.277, 2.791, 11.305], [3.558, 7.351, 11.164], [2.16, 9.079, 8.034], [0.265, 2.458, 7.073], [9.608, 6.411, 8.856], [4.755, 3.789, 8.625], [7.086, 3.93, 10.043], [2.378, 1.454, 14.74], [9.312, 0.021, 10.333], [3.973, 8.956, 6.226], [0.11, 3.834, 10.752], [6.451, 1.424, 7.145], [7.516, 2.112, 12.156], [5.875, 4.644, 12.544], [10.213, 9.863, 7.704], [9.693, 4.944, 11.536], [1.456, 1.7, 11.619], [1.187, 9.284, 5.626], [5.509, 6.039, 9.752], [3.8, 1.889, 14.224], [9.506, 5.06, 7.958], [9.447, 6.128, 10.42], [4.435, 3.937, 12.085], [5.422, 9.258, 8.544], [1.712, 4.614, 7.683], [3.032, 2.526, 6.951], [6.487, 8.022, 6.495], [5.645, 2.652, 6.433], [3.914, 6.187, 10.096], [9.346, 2.083, 6.407], [3.34, 6.514, 8.524], [2.411, 8.58, 6.498], [6.914, 4.845, 7.692], [3.78, 6.449, 13.866], [8.411, 7.38, 8.23], [0.079, 9.474, 10.092], [9.128, 10.497, 11.959], [0.634, 2.33, 10.434], [0.404, 7.352, 8.627], [8.251, 6.157, 5.908], [1.647, 2.975, 7.706], [6.047, 0.08, 6.342], [3.57, 7.68, 12.809], [5.942, 1.275, 8.678], [6.921, 3.588, 11.648], [10.173, 9.781, 6.083], [6.218, 10.354, 9.494], [8.738, 3.546, 5.923], [5.508, 10.323, 10.949], [0.667, 8.96, 8.648], [9.377, 3.53, 14.68], [2.263, 8.49, 13.24], [4.41, 0.762, 13.172], [9.293, 8.964, 14.627], [2.068, 4.448, 21.971], [9.065, 4.442, 21.977], [0.316, 0.307, 21.679], [0.321, 7.032, 23.072], [8.335, 7.169, 19.752], [2.202, 6.575, 17.72], [7.319, 5.558, 21.692], [0.255, 9.571, 19.072], [7.319, 0.308, 21.686], [5.57, 5.888, 23.503], [0.3, 3.029, 21.488], [3.817, 1.779, 23.072], [10.145, 7.446, 18.902], [2.066, 0.639, 23.489], [9.503, 5.417, 16.916], [5.565, 3.076, 23.457], [5.538, 1.652, 18.767], [2.076, 8.332, 23.435], [3.835, 8.281, 21.484], [0.312, 1.78, 23.071], [3.771, 4.406, 16.649], [3.826, 7.034, 23.072], [8.335, 6.755, 14.635], [9.072, 8.329, 23.449], [4.796, 7.216, 16.378], [2.072, 5.892, 23.495], [2.06, 3.079, 23.438], [5.571, 9.694, 21.968], [0.562, 5.658, 18.346], [9.068, 0.634, 23.497], [3.821, 0.308, 21.677], [5.576, 8.33, 23.447], [7.243, 0.698, 19.374], [5.899, 8.528, 17.227], [5.571, 4.443, 21.98], [6.917, 7.407, 18.537], [3.956, 0.258, 19.134], [8.901, 5.174, 19.585], [8.563, 3.744, 17.885], [5.563, 0.634, 23.495], [0.241, 3.592, 17.993], [1.746, 4.601, 19.818], [7.315, 1.78, 23.079], [5.645, 9.863, 19.92], [9.067, 9.693, 21.97], [6.681, 3.829, 17.268], [9.074, 5.886, 23.501], [3.825, 3.03, 21.491], [0.234, 1.001, 19.086], [3.823, 5.556, 21.687], [9.933, 5.441, 14.833], [10.337, 9.718, 17.103], [7.324, 8.686, 15.721], [8.847, 9.539, 19.87], [9.059, 3.077, 23.455], [7.313, 3.027, 21.494], [2.069, 9.698, 21.964], [4.334, 9.744, 17.552], [0.318, 5.555, 21.686], [3.166, 6.082, 15.898], [7.37, 10.285, 17.602], [1.274, 2.636, 19.315], [2.992, 1.975, 18.514], [2.196, 9.733, 19.779], [1.242, 5.841, 15.357], [4.932, 2.931, 17.176], [8.338, 2.274, 19.166], [0.315, 8.279, 21.486], [7.324, 7.034, 23.079], [8.74, 10.322, 16.12], [7.325, 8.278, 21.489], [1.362, 0.226, 15.993], [8.304, 4.413, 12.121], [6.144, 6.207, 14.186], [8.311, 8.069, 14.929], [8.869, 1.992, 16.447], [3.188, 7.274, 19.533], [3.572, 1.513, 10.501], [9.035, 2.348, 15.134], [1.756, 10.382, 12.552], [8.786, 1.176, 14.334], [3.669, 3.31, 13.368], [0.133, 7.946, 12.858], [6.871, 10.303, 13.251], [4.906, 2.04, 15.444]]}, "structure_after_r2SCAN": {"cell_angstrom": [10.5, 10.5, 29.0], "elements": "O O O O O O Si Si Si O O O Si O Si Si Si Si O O O O O Si O O O Si O O Si O O O Si O O O Si O O Si O O O O O Si Si O Si O O O O O Si O O Si O Si O Si Si Si O O Si O O O O Hf Hf O Hf Hf O O Hf O O O Hf O O O O O O O Hf O Hf O O O O O Hf Hf O O O Hf Hf Hf O Hf O Hf O O O Hf O Hf O O O O O Hf O O O O O Hf O O Hf O Hf O O O Hf O O Hf Hf O Ag O Ag B O Ag Ag B Ag O O Ag O O", "tags": "11001100000011010001100001110101101101101100000100001011100001010101011112222112122221212122212121222122211211112112121221211112221211111111221211111111111111", "positions_angstrom": [[10.64, 5.54, 12.684], [3.568, 4.939, 11.014], [2.245, 6.961, 6.283], [9.739, 0.756, 5.497], [9.794, 1.473, 9.816], [7.844, 10.111, 9.503], [4.377, 3.445, 7.065], [8.325, 4.834, 6.845], [2.793, 5.748, 7.212], [3.972, 4.904, 6.432], [1.731, 2.239, 9.135], [9.006, 8.667, 5.824], [5.362, 10.198, 12.56], [4.861, 8.722, 12.926], [6.05, 4.673, 9.073], [8.032, 0.827, 12.728], [5.438, 9.182, 6.901], [8.047, 7.608, 6.622], [8.058, 1.578, 7.268], [5.287, 2.91, 11.277], [3.582, 7.472, 11.056], [2.16, 9.079, 8.034], [0.265, 2.458, 7.073], [9.608, 6.411, 8.856], [4.755, 3.789, 8.625], [7.128, 3.984, 10.036], [2.465, 1.644, 14.798], [9.27, 0.002, 10.2], [3.973, 8.956, 6.226], [0.064, 3.835, 10.589], [6.451, 1.424, 7.145], [7.519, 2.166, 12.088], [5.935, 4.723, 12.548], [10.213, 9.863, 7.704], [9.751, 4.934, 11.471], [1.332, 1.747, 11.639], [1.187, 9.284, 5.626], [5.53, 6.059, 9.728], [3.846, 1.984, 14.136], [9.506, 5.06, 7.958], [9.456, 6.172, 10.429], [4.472, 4.062, 12.074], [5.422, 9.258, 8.544], [1.712, 4.614, 7.683], [3.032, 2.526, 6.951], [6.487, 8.022, 6.495], [5.645, 2.652, 6.433], [3.942, 6.252, 10.061], [9.346, 2.083, 6.407], [3.34, 6.514, 8.524], [2.411, 8.58, 6.498], [6.914, 4.845, 7.692], [3.695, 6.449, 13.652], [8.411, 7.38, 8.23], [0.065, 9.466, 10.08], [8.964, 10.434, 11.785], [0.59, 2.32, 10.378], [0.404, 7.352, 8.627], [8.251, 6.157, 5.908], [1.647, 2.975, 7.706], [6.047, 0.08, 6.342], [3.538, 7.754, 12.697], [5.942, 1.275, 8.678], [6.953, 3.658, 11.636], [10.173, 9.781, 6.083], [6.224, 10.351, 9.459], [8.738, 3.546, 5.923], [5.576, 10.356, 10.938], [0.667, 8.96, 8.648], [9.505, 3.433, 14.463], [2.201, 8.507, 13.142], [4.331, 0.834, 13.043], [9.325, 8.89, 14.161], [2.313, 4.339, 21.46], [9.31, 4.333, 21.466], [0.562, 0.198, 21.168], [0.567, 6.923, 22.561], [8.586, 6.979, 19.305], [2.447, 6.798, 17.358], [7.564, 5.448, 21.181], [0.507, 9.388, 18.581], [7.564, 0.199, 21.175], [5.816, 5.779, 22.992], [0.546, 2.92, 20.977], [4.063, 1.67, 22.561], [10.361, 7.267, 18.417], [2.312, 0.53, 22.978], [9.443, 5.363, 16.619], [5.81, 2.967, 22.945], [5.753, 1.568, 18.512], [2.322, 8.223, 22.924], [4.08, 8.172, 20.972], [0.558, 1.671, 22.56], [3.917, 4.435, 16.471], [4.071, 6.925, 22.56], [8.503, 6.632, 14.295], [9.317, 8.22, 22.938], [5.061, 7.113, 16.073], [2.317, 5.783, 22.984], [2.305, 2.97, 22.927], [5.817, 9.585, 21.456], [0.832, 5.584, 17.672], [9.313, 0.525, 22.986], [4.066, 0.199, 21.166], [5.821, 8.221, 22.936], [7.478, 0.62, 18.962], [6.105, 8.494, 16.974], [5.816, 4.334, 21.468], [7.124, 7.244, 18.173], [4.158, 0.17, 18.69], [9.102, 4.968, 19.241], [8.715, 3.644, 17.581], [5.808, 0.524, 22.983], [0.41, 3.503, 17.446], [1.973, 4.521, 19.252], [7.561, 1.671, 22.568], [5.856, 9.653, 19.382], [9.312, 9.584, 21.458], [6.793, 3.768, 17.149], [9.32, 5.777, 22.99], [4.071, 2.92, 20.979], [0.599, 0.821, 18.473], [4.068, 5.447, 21.176], [10.033, 5.316, 14.627], [10.457, 9.472, 16.637], [7.49, 8.518, 15.431], [9.118, 9.452, 19.377], [9.304, 2.968, 22.943], [7.559, 2.918, 20.982], [2.315, 9.589, 21.452], [4.51, 9.726, 17.068], [0.563, 5.446, 21.175], [3.356, 6.091, 15.663], [7.504, 10.196, 17.2], [1.44, 2.567, 18.768], [3.26, 1.952, 18.09], [2.443, 9.607, 19.317], [1.28, 5.603, 15.542], [5.02, 2.906, 16.99], [8.69, 2.093, 18.82], [0.561, 8.17, 20.975], [7.569, 6.925, 22.567], [8.878, 10.184, 15.729], [7.57, 8.169, 20.977], [1.462, 0.094, 15.616], [8.368, 4.451, 12.119], [6.226, 5.941, 14.429], [8.43, 7.946, 14.562], [8.961, 1.862, 16.183], [3.58, 7.177, 19.089], [3.561, 1.599, 10.554], [9.167, 2.242, 14.901], [1.716, 10.418, 12.494], [8.967, 1.112, 14.058], [3.681, 3.42, 13.324], [0.117, 7.961, 12.363], [6.807, 10.426, 13.282], [5.072, 2.094, 15.227]]}, "run_times": ["melt and quench of 2 cells with the learned potential PET-MAD, 64 runs (158 atoms): 3,214 to 6,331 s each on 4 vCPUs (AMD EPYC, Intel Xeon).", "r²SCAN relaxation, 126 runs (158 atoms): 135 to 856 s each on 16 vCPUs (AMD EPYC, Intel Xeon).", "HSE06 single point, 4 runs (158 atoms): 378 to 540 s each on 16 vCPUs (AMD EPYC)."]}